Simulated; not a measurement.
{"formula": "Eu2GaO3F", "space_group": "P4/nmm", "property": "plasma frequency and Fermi velocity", "method": {"name": "r²SCAN", "program": "The DFT code and BoltzTraP2 26.3.1", "known_error": "In our tests on 28 metals, its plasma frequencies missed the measured ones by 13% in the median and were mostly too high, most of all in the magnets Fe and FeSn, at 1.7 and 2.6 times the measured."}, "notes": ["BoltzTraP2 interpolated the bands from 676 irreducible k-points. The sums over the Fermi surface are at 300 K, without spin–orbit coupling. The plasma frequency is Drude's, unscreened. All electrons are taken to have one mean free path λ, which isn't calculated. Correlations that make electrons heavier are left out.", "r²SCAN puts europium's filled 4f states too high, so the real crystal may be a semiconductor, with no Fermi surface.", "These are the figures of the magnetic order that is given, and can change much with that order.", "The remaining notes are on the crystal's structure and ground state.", "r²SCAN can make the volume of a compound of divalent Eu 5% too small.", "r²SCAN can choose the wrong magnetic order in a metal."], "caution": "Some of these results are doubtful; see the notes after them.", "values": {"plasma_frequency_eV": 0.9, "rms_fermi_velocity_1e5_m_per_s": 1.42, "resistivity_times_mean_free_path_1e-16_ohm_m2": 188, "lowest_plasma_frequency_eV": 0.39, "highest_plasma_frequency_eV": 1.06, "resistivity_times_mean_free_path_along_best_axis_1e-16_ohm_m2": 139, "resistivity_times_mean_free_path_along_worst_axis_1e-16_ohm_m2": 661, "spin_polarisation_of_current_percent": 50}, "structure": {"origin_choice": 2, "cell": {"a": 3.812, "c": 13.111}, "sites": [["Eu", "2c", 0.25, 0.25, 0.1019], ["Eu", "2c", 0.25, 0.25, 0.3786], ["Ga", "2c", 0.25, 0.25, 0.7729], ["O", "2c", 0.25, 0.25, 0.9172], ["O", "4f", 0.75, 0.25, 0.2544], ["F", "2c", 0.25, 0.25, 0.5691]], "relaxed_in": "r²SCAN", "starting_structure": "a calculated one from the Open Quantum Materials Database"}, "ground_state": {"method": "r²SCAN", "program": "dft", "energy_above_hull_meV_per_atom": 92, "magnetic_order": "ferromagnetic", "kind_of_order_is_decided_in_this_method": false}, "notes_on_the_results": {"notes": ["The plasma frequency is 1.06 eV in the ab plane and 0.39 along c, with a root mean square of 0.90.", "The resistivity times λ is 139 × 10⁻¹⁶ Ω m² in the ab plane and 661 along c, with a harmonic mean of 188.", "The mean plasma frequency is 0.78 eV for the majority spin and 0.45 eV for the minority spin, which add in squares. In these sums the two spins have 0.20 and 0.01 states per eV and atom, with root-mean-square velocities of 1.25 and 3.68 × 10⁵ m/s. With one relaxation time, the current's spin polarisation is 50%, in favour of the majority spin.", "In this method it has few carriers, whose number rests on a slight overlap of the bands, so these figures are only rough.", "The remaining notes are on the crystal's structure and ground state.", "Going by its formulas, the lowest mixture of competing phases holds more trivalent Eu than the crystal does. r²SCAN binds that ion too weakly, and so puts the crystal too low against that mixture.", "The magnetic order is undecided, since the lowest states are too close to rank with confidence.", "r²SCAN puts europium's filled 4f states too high, which often closes a gap, and then makes its magnetic order unreliable. In that functional the crystal's electrons nearly fill whole bands, so the real one may well be a semiconductor."]}, "run_times": {"this_property": ["r²SCAN single point with band energies, 8 runs (14 atoms, 484 k-points, spin-polarised): from 29 s (bands at 56 k-points) to 2.4 min (bands at 320 k-points) on 16 vCPUs (Intel Xeon), summing to 7.8 min.", "BoltzTraP2, band interpolation and Boltzmann transport, 4 runs (14 atoms, 33 bands): from 15 s (126 irreducible k-points) to 23 s (676 irreducible k-points) on 4 vCPUs (AMD EPYC), summing to 69 s.", "Together these used 2.2 vCPU-hours."]}}